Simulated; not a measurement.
{"formula": "LaY3Mg", "space_group": "C2/m", "property": "magnetic moments under pressure", "method": {"name": "r²SCAN, from cells of slightly less and more volume with the shape and atoms relaxed, at 0 K", "program": "dft", "known_error": "In our tests of r²SCAN on three strongly magnetic metals, the net moment's fall with pressure was within 12% of the measured one in two of them, but three times too small in YFe₂, and in 29 crystals whose d ln m/d ln V was 1 or more, another meta-GGA found no magnetic order in half, and typically differed by a factor of two in the rest."}, "notes": ["The remaining notes are on the crystal's structure and ground state.", "r²SCAN can give a metal moments that are too large, or that the real one lacks, and can choose the wrong order."], "structure": {"cell": {"a": 13.328, "b": 3.788, "c": 12.9, "beta": 93.27}, "sites": [["La", "4i", 0.2344, 0, 0.2523], ["Y", "4i", 0.0347, 0, 0.6871], ["Y", "4i", 0.1443, 0, 0.9514], ["Y", "4i", 0.3641, 0, 0.5208], ["Mg", "4i", 0.4512, 0, 0.873]], "relaxed_in": "r²SCAN", "starting_structure": "a calculated one from the Alexandria database"}, "values": {"log_moment_slope_with_log_volume": 0.98, "hydrostatic_bulk_modulus_GPa": 36.4}, "ground_state": {"method": "r²SCAN", "program": "dft", "energy_above_hull_meV_per_atom": 31, "magnetic_order": "antiferromagnetic"}, "notes_on_the_results": {"notes": ["With 2% less and more volume (steps of 0.02 in ln V), and the shape and atoms relaxed, in the same magnetic order, the pressure changes by +0.75 and −0.71 GPa, which is a bulk modulus of 36.4 GPa. Each 1% of volume changes a by 0.41%, b by 0.26% and c by 0.33%, and the angles too.", "The integral of the spin density's size, which is 0.43 μB per atom, changes by −2.09% when squeezed and by +1.85% when stretched, so d ln m/d ln V is 0.98."]}, "run_times": {"this_property": ["r²SCAN relaxation in a fixed cell, 9 runs (20 atoms, 144 k-points, spin-polarised): from 98 s (3 steps) to 5.7 min (4 steps) on 16 vCPUs, summing to 37 min."]}}